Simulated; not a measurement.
{"material": "amorphous Si₄₆H₂₈N₂₆ at 2.117 g/cm³", "family": "covalent amorphous films", "design": {"base": "Si", "second": "N", "second_percent": 26, "third": "H", "third_percent": 28, "fourth": null, "fourth_percent": 0, "packing": 86}, "nominal_atomic_percent": {"H": 28.0, "N": 26.0, "Si": 46.0}, "method": "One cell of this glass, which learned potentials quenched from the melt and DFT then relaxed. One cell's values scatter about the glass's. Springs hindered gas molecules from forming while it was hot, and where there is Si they also hinder any O from bonding to C or H. The density is an input. So fast a quench leaves far more dangling bonds than a real film has, and the composition may really crystallise or unmix. VASP then calculated the cells in r²SCAN+rVV10 at one k-point, without spin. A cell counts as relaxed if no force is over 0.15 eV/Å. A learned potential proposes how the ions follow a strain or a field, and directions in which it slides are pinned. That can leave one cell's modulus a fifth too high. The moduli are Voigt's averages, an upper bound. Neighbours are counted within 0.4 Å of the sum of their covalent radii but not across four-membered rings, and their means are over the atoms other than hydrogen. The mean bond length averages each kind of bond's median, and leaves out bonds to hydrogen. The formation energy is from the elements' crystals and molecules, whose runs had their own cutoff and k-meshes, with no correction. The electrons' responses are plain r²SCAN's. The spectrum is of independent electrons on a finer mesh, with the empty bands raised by HSE06's shift. The index is at 633 nm, from ε∞ in a finite field, with that spectrum's dispersion. A defect's absorption can pull a cell's index below √ε∞.", "check_against_measurements": {"summary": "Against measurements on deposited films, at their measured densities, this method's mean error, and its root-mean-square error in a change, were: Young's modulus 15% high and 31% (9 cases, and 4 with no value); index 31% high and 76% (10 cases, and 7 with no value); dielectric constant κ 4% low and 23% (13 cases, and 1 with no value). Over amorphous materials of all sorts, they were 1% high and 2% for 50 bond lengths, and 1% high and 13% for 53 coordination numbers. The index did no better than predicting no change. No formation energy or thermal conductivity was compared.", "properties": {"Young's modulus": {"bar": "missed, with an error in a change of 31%, against a bar of 22% and 143% for predicting no change", "least_change_taken_as_resolved": "37%"}, "dielectric constant κ": {"bar": "missed, with an error in a change of 23%, against a bar of 15% and 40% for predicting no change", "least_change_taken_as_resolved": "27%"}, "mean bond length": {"bar": "missed, with an error in a change of 2.7% among films, against a bar of 2% and 22% for predicting no change", "least_change_taken_as_resolved": "4%"}, "mean coordination number": {"bar": "missed, with an error in a change of 13% (15% among films), against a bar of 10% and 69% for predicting no change", "least_change_taken_as_resolved": "17%"}}, "failed": {"refractive index": "an error in a change of 76%, against a bar of 3.5% and 18% for predicting no change"}}, "atoms_in_the_cell": {"H": 35, "N": 33, "Si": 58}, "density_g_per_cm3": 2.117, "youngs_modulus_gpa": 86.353, "mean_coordination": 3.637, "mean_bond_length_angstrom": 1.964, "formation_energy_ev_per_atom": -0.41, "pressure_gpa": 0.401, "bulk_modulus_gpa": 55.936, "shear_modulus_gpa": 34.744, "failures": [], "structure_from_the_learned_potential": {"cubic_cell_side_angstrom": 11.859, "positions_angstrom": {"H": [[8.544, 5.067, 5.752], [8.785, 6.315, 1.173], [4.072, 1.657, 7.642], [2.008, 3.522, 0.337], [9.701, 0.507, 4.625], [3.596, 9.336, 7.105], [7.729, 1.165, 10.49], [9.852, 9.742, 2.114], [4.766, 7.694, 7.796], [7.322, 11.794, 4.669], [4.736, 8.313, 5.454], [2.508, 5.429, 8.591], [9.99, 4.803, 7.347], [7.98, 10.3, 6.663], [0.753, 6.932, 5.691], [8.902, 3.493, 0.596], [2.573, 0.789, 9.636], [9.192, 7.393, 8.603], [11.423, 5.28, 6.67], [1.578, 8.247, 1.315], [9.717, 10.283, 4.923], [6.495, 0.397, 8.395], [0.533, 1.621, 3.749], [1.42, 7.91, 8.405], [9.001, 7.848, 3.198], [10.972, 9.104, 6.624], [5.146, 10.918, 7.947], [5.66, 5.69, 6.037], [9.252, 5.234, 8.933], [10.777, 11.703, 9.725], [10.237, 5.227, 2.89], [7.534, 8.323, 7.195], [7.819, 3.057, 8.533], [6.839, 6.034, 2.296], [7.011, 5.068, 7.889]], "N": [[8.741, 8.172, 11.36], [6.178, 8.148, 0.504], [6.738, 7.844, 9.584], [7.032, 10.613, 11.324], [1.772, 3.923, 4.445], [0.536, 4.356, 9.881], [0.485, 10.962, 5.277], [2.298, 1.359, 5.676], [3.762, 6.951, 0.456], [5.306, 3.958, 4.049], [1.17, 6.459, 3.16], [5.076, 3.57, 8.869], [3.797, 3.858, 6.305], [0.775, 0.127, 7.855], [1.384, 3.382, 7.34], [8.863, 2.388, 6.244], [10.984, 2.244, 8.665], [10.805, 4.496, 6.834], [3.527, 6.169, 4.609], [10.512, 5.919, 11.135], [1.272, 5.78, 0.424], [6.229, 2.663, 6.438], [3.967, 4.378, 11.391], [2.285, 8.72, 4.495], [9.916, 11.839, 7.282], [11.41, 8.614, 4.08], [4.627, 8.359, 2.882], [8.611, 9.926, 9.112], [11.491, 1.78, 6.035], [5.828, 6.009, 2.253], [7.419, 0.578, 8.018], [10.995, 7.536, 1.457], [3.321, 4.869, 2.2]], "Si": [[2.098, 11.472, 8.849], [9.428, 4.751, 10.34], [1.899, 10.429, 4.368], [6.94, 0.491, 11.555], [3.847, 7.897, 4.366], [4.69, 10.026, 2.324], [8.715, 3.744, 5.087], [7.181, 4.966, 11.092], [11.479, 1.824, 0.168], [3.865, 10.049, 10.682], [1.378, 7.767, 9.894], [5.452, 3.646, 0.33], [3.606, 7.715, 10.716], [3.435, 0.069, 5.283], [11.111, 3.139, 10.125], [4.788, 1.492, 11.499], [0.807, 7.005, 1.555], [1.912, 4.078, 8.843], [0.847, 0.557, 6.187], [3.797, 10.779, 7.351], [8.454, 11.086, 7.811], [5.764, 9.811, 0.274], [3.302, 0.938, 1.474], [1.321, 11.315, 2.223], [6.072, 4.987, 9.047], [2.398, 5.311, 3.593], [11.857, 11.366, 0.33], [9.77, 7.034, 0.325], [8.21, 0.749, 1.67], [9.687, 10.912, 0.831], [1.53, 2.533, 1.303], [10.317, 8.382, 2.791], [0.944, 7.636, 4.407], [11.57, 3.033, 7.237], [7.597, 2.169, 7.38], [1.362, 10.081, 10.601], [6.584, 2.955, 4.699], [10.284, 3.806, 3.334], [5.059, 7.344, 1.534], [8.054, 8.328, 8.57], [4.611, 4.992, 5.287], [6.859, 0.883, 3.616], [11.048, 9.815, 5.33], [0.351, 5.818, 10.794], [4.674, 0.25, 3.34], [3.813, 3.252, 10.052], [9.926, 1.103, 5.947], [7.177, 7.356, 11.191], [3.005, 5.402, 0.572], [2.314, 3.116, 5.896], [5.027, 4.509, 2.445], [4.794, 2.905, 7.32], [11.08, 0.52, 8.465], [8.559, 9.869, 10.898], [9.64, 2.551, 1.479], [5.197, 7.122, 9.098], [0.642, 3.053, 3.403], [2.869, 10.359, 0.951]]}}, "structure_relaxed_by_dft": {"cubic_cell_side_angstrom": 11.859, "positions_angstrom": {"H": [[8.62, 5.103, 5.655], [8.7, 6.39, 1.231], [4.115, 1.631, 7.57], [2.008, 3.558, 0.33], [9.735, 0.533, 4.607], [3.524, 9.328, 7.036], [7.71, 1.239, 10.414], [9.056, 8.772, 3.071], [4.729, 7.683, 7.743], [7.293, 11.804, 4.575], [4.821, 8.359, 5.379], [2.544, 5.469, 8.645], [9.947, 4.824, 7.263], [8.056, 10.318, 6.583], [0.941, 6.946, 5.788], [8.958, 3.636, 0.647], [2.642, 0.737, 9.653], [9.105, 7.398, 8.444], [11.428, 5.361, 6.718], [1.504, 8.278, 1.374], [9.762, 10.311, 5.001], [6.461, 0.386, 8.24], [0.634, 1.549, 3.691], [1.285, 7.978, 8.464], [9.772, 6.648, 3.856], [11.089, 9.222, 6.738], [5.146, 10.857, 7.878], [5.7, 5.753, 6.051], [9.234, 5.343, 8.974], [10.756, 11.757, 9.752], [10.356, 5.083, 2.744], [7.373, 8.421, 7.144], [7.842, 3.078, 8.527], [6.822, 6.13, 2.384], [6.979, 5.099, 7.884]], "N": [[8.759, 8.139, 11.261], [6.196, 8.166, 0.445], [6.694, 7.836, 9.538], [7.042, 10.625, 11.201], [1.799, 3.915, 4.433], [0.535, 4.413, 9.901], [0.541, 11.0, 5.271], [2.332, 1.396, 5.698], [3.766, 6.972, 0.407], [5.338, 4.006, 4.047], [1.173, 6.485, 3.223], [5.059, 3.564, 8.861], [3.831, 3.893, 6.289], [0.786, 0.148, 7.876], [1.405, 3.444, 7.35], [8.901, 2.441, 6.227], [11.017, 2.29, 8.666], [10.837, 4.554, 6.871], [3.565, 6.216, 4.586], [10.492, 5.922, 11.232], [1.25, 5.813, 0.475], [6.261, 2.706, 6.41], [3.945, 4.377, 11.401], [2.331, 8.78, 4.467], [9.928, 0.049, 7.282], [11.454, 8.602, 4.197], [4.592, 8.425, 2.79], [8.587, 9.924, 9.051], [11.531, 1.82, 6.036], [5.82, 6.055, 2.237], [7.412, 0.585, 7.935], [10.921, 7.496, 1.612], [3.328, 4.914, 2.2]], "Si": [[2.099, 11.442, 8.871], [9.425, 4.805, 10.356], [1.92, 10.492, 4.303], [6.966, 0.502, 11.473], [3.882, 7.951, 4.318], [4.66, 10.068, 2.193], [8.729, 3.753, 5.036], [7.171, 4.978, 11.059], [11.48, 1.849, 0.16], [3.939, 10.073, 10.512], [1.319, 7.826, 9.953], [5.454, 3.672, 0.327], [3.568, 7.756, 10.682], [3.463, 0.106, 5.268], [11.107, 3.191, 10.126], [4.791, 1.502, 11.465], [0.746, 7.03, 1.629], [1.916, 4.125, 8.866], [0.878, 0.587, 6.205], [3.77, 10.76, 7.323], [8.472, 11.096, 7.764], [5.769, 9.813, 0.122], [3.266, 0.955, 1.43], [1.323, 11.202, 2.064], [6.033, 5.0, 9.032], [2.41, 5.34, 3.6], [11.573, 11.381, 0.344], [9.738, 7.077, 0.403], [8.212, 0.732, 1.571], [9.528, 10.642, 1.041], [1.511, 2.572, 1.284], [10.228, 7.888, 3.188], [1.004, 7.664, 4.492], [11.59, 3.082, 7.235], [7.625, 2.196, 7.358], [1.187, 10.149, 10.669], [6.593, 2.961, 4.668], [10.326, 3.712, 3.301], [5.073, 7.375, 1.476], [7.977, 8.357, 8.493], [4.65, 5.051, 5.297], [6.86, 0.903, 3.507], [11.099, 9.838, 5.386], [0.319, 5.86, 10.849], [4.65, 0.278, 3.277], [3.795, 3.242, 10.065], [9.959, 1.147, 5.928], [7.193, 7.364, 11.136], [2.988, 5.434, 0.577], [2.338, 3.152, 5.911], [5.033, 4.547, 2.446], [4.816, 2.911, 7.296], [11.085, 0.563, 8.478], [8.628, 9.889, 10.868], [9.626, 2.549, 1.425], [5.145, 7.13, 9.058], [0.683, 3.01, 3.412], [2.882, 10.372, 0.717]]}}, "run_times": ["melt and quenches on learned NEPs in LAMMPS, and an anneal on PET-MAD-S 1.6, 6 runs (122 to 126 atoms): 8,137 to 10,302 s each on 4 vCPUs (AMD EPYC).", "r²SCAN+rVV10 relaxation in VASP, 6 runs (122 to 126 atoms): 497 to 2,784 s each on 16 vCPUs (AMD EPYC, Intel Xeon).", "r²SCAN response to a field in VASP, 4 runs (122 to 126 atoms): 1,064 to 2,047 s each on 16 vCPUs (AMD EPYC, Intel Xeon).", "r²SCAN+rVV10 force constants in VASP, 4 runs (122 to 126 atoms): 581 to 1,123 s each on 16 vCPUs (AMD EPYC, Intel Xeon).", "r²SCAN+rVV10 elastic constants in VASP, 6 runs (122 to 126 atoms): 1,141 to 2,626 s each on 16 vCPUs (AMD EPYC, Intel Xeon).", "HSE06 levels in VASP, 4 runs (122 to 126 atoms): 110 to 156 s each on 16 vCPUs (AMD EPYC, Intel Xeon).", "r²SCAN optical spectrum in VASP, 4 runs (122 to 126 atoms): 651 to 954 s each on 16 vCPUs (AMD EPYC).", "r²SCAN response to a field in VASP (again, by damped steps, as the Born charges had missed their sum rule) (122 atoms): 4,852 s on 16 vCPUs (AMD EPYC)."]}